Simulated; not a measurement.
{"formula": "AlV2Te4", "space_group": "Fd-3m", "property": "Bader charges", "method": {"name": "r²SCAN+rVV10, with Bader's analysis of the density", "program": "our DFT code", "known_error": "In our tests on over 100 crystals, our DFT code's and VASP's mean charges of an element differed by 0.01 e in the median, and by about 0.3 e at most, in perchlorates, where our DFT code's match a calculation with all the electrons."}, "notes": ["A Bader charge is not an oxidation state: in a salt it's usually smaller, and in an alloy it also counts how the atoms share the space.", "Our own script averages the atoms' charges, and gives any maximum of the density on a bond between two like atoms of a non-metal or metalloid to those atoms.", "Electrons between the atoms, as in an electride, count as an atom's unless the density has a maximum there.", "The values leave out spin–orbit coupling.", "The remaining notes are on the crystal's structure and ground state.", "r²SCAN+rVV10 can give a metal moments that are too large, or that the real one lacks, and can choose the wrong order."], "caution": "The crystal's structure or ground state is in some doubt; see the notes after the results.", "structure": {"origin_choice": 2, "cell": {"a": 11.474}, "sites": [["Al", "8a", 0.125, 0.125, 0.125], ["V", "16d", 0.5, 0.5, 0.5], ["Te", "32e", 0.2573, 0.2573, 0.2573]], "relaxed_in": "r²SCAN+rVV10", "starting_structure": "a calculated one from the Alexandria database"}, "values": {"mean_charges_e": {"Al": 1.97, "V": 1.12, "Te": -1.05}, "mean_basin_volumes_Å3": {"Al": 8.9, "V": 12.7, "Te": 38.6}}, "ground_state": {"method": "r²SCAN+rVV10", "program": "our DFT code", "energy_above_hull_meV_per_atom": 26, "magnetic_order": "ferromagnetic"}, "notes_on_the_results": {"notes": ["The remaining notes are on the crystal's structure and ground state.", "The V ions lie on a symmetry axis and, by a rough count from the net moment, may have their d level partly filled, and no run started from a Jahn–Teller distortion that alternates from ion to ion. So r²SCAN+rVV10 could have missed a gap that needs such a distortion, or an order of the orbitals or charges.", "Spin–orbit coupling takes the ground state's density of states at the Fermi level from 0.29 to 0.02 per eV per atom."]}, "run_times": {"this_property": ["Our DFT code, r²SCAN+rVV10 single point with Bader charges (14 atoms, 6×6×6 k-mesh, spin-polarised): 24 s on 16 vCPUs (AMD EPYC)."]}}